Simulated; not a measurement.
{"step": "SiF3CH3* → CH3* + SiF3*", "face": "NiSi(010)", "about": "Part of a network of reactions for the thermal atomic layer deposition of NiSi on itself. The slab was cut from the crystal at rev-vdW-DF2's lattice (a = 5.156, b = 3.364, c = 5.600 Å), and is 6.7 Å thick, with its lowest 40% of atoms held and Ni and Si outermost. In rev-vdW-DF2 its surface energy is 16% above that of the lowest face that was tried, (111), at chemical potentials midway between those of the film's equilibria with its two neighbouring solids. In rev-vdW-DF2's tests of this slab with Cl, CO and an adatom, a finer k-mesh than the energies' moved an energy of adsorption by up to 0.01 eV (0.9%), a wider cell (where the site was the same) by 0.05 eV (3.9%), and more held layers by 0.03 eV (2.3%), where the percentages are of those energies' mean size. Large adsorbates in the wide cell also shift the top atoms sideways, by up to 0.5 Å, which those tests don't cover. ", "method": "Plane-wave PAW DFT in our DFT code. rev-vdW-DF2 made the structures and vibrations, from starts that learned potentials proposed, and r²SCAN+rVV10, optB88-vdW and RPBE are single points on those structures. optB88-vdW is close kin to rev-vdW-DF2, so their agreement shows little, and RPBE has no dispersion, so it binds large fragments too weakly. A star marks what is adsorbed. Each fragment is alone in its cell on a clean face, where a film that grows is crowded and rough. Energies are electronic, with no zero-point energy unless they say so. The slab is Ni40Si40, with its lowest 32 atoms held, in a cell of 1.16 nm² by 25 Å, with a dipole correction. Its k-mesh is 2×2 shifted for structures and 3×3 shifted for energies, which are extrapolated from a Gaussian smearing of 0.2 eV. Each energy had a search for lower electronic states. rev-vdW-DF2's also tested for a magnet, and the other methods have spin only where it found one. Wavenumbers are with the slab held still, so by the reduced mass the stretch of a bond to one of its atoms is too low, by up to about half where that atom is much the lighter. Reactants and products are each at their lowest found, and apart, from runs that aren't among those timed here. For a metal complex that any cycle doses, a whole silane, H2, O2, O3 and N2O, that is only among the forms in which it lands from the gas. Free molecules and solids were relaxed in rev-vdW-DF2 too, in cells and meshes of their own, and each method has one cutoff for them and the slab. Atoms count as bonded within 1.22 times the sum of their covalent radii plus 0.1 Å, and hollows of different stacking aren't told apart.", "search": "The learned potential PET-MAD began 18 scans and 40 guesses with the bonds half made, and refined the lowest. Another learned potential climbed from 32 copies of the lowest tops. DFT tried 2 of the lowest paths, and a lower one may exist. Moves between sites and conformers are taken to be faster than the step. One calculator jumped between all these structures, which is the likely cause of any warning on its trajectory's energy.", "known_errors": ["Against 15 barriers of small molecules on Ru, Rh, Ir and NiAl, derived from measurements (three are those of functionals that match molecular beams, one of them RPBE), the mean absolute error was 0.41 eV (46% of the mean size) in rev-vdW-DF2, 0.50 (55%) in r²SCAN+rVV10, 0.35 (39%) in optB88-vdW and 0.16 (18%) in RPBE. On average rev-vdW-DF2 put the 7 from the gas 0.56 eV (77%) too low, the 5 splittings on the surface 0.29 eV (31%) too low and the 3 recombinations 0.28 eV (22%) too high. In rev-vdW-DF2, 29 differences between them of over 0.2 eV (0.87 on average) were 58% off, and 86% had the right sign. So rev-vdW-DF2 missed our pass mark (0.2 eV and 25%, with differences under 50% off and 85% right in sign). RPBE met it. Trends between faces are barely tested. No measured case had a halogen, a precursor or a large ligand, or was on Mo or a silicide.", "A random 162 steps were searched again on PET-MAD alone, about three times as hard and from another seed. In rev-vdW-DF2 its top was over 0.1 eV lower (about 14% of a typical barrier) in 24, and that much higher in 11. Only 10 of the lower ones were converged saddles that lead to the products, and those were at most 0.5 eV lower.", "As a test of the program alone, VASP made r²SCAN+rVV10 single points on the same structures for 1099 steps of smaller fragments without spin. Its barriers differed from our DFT code's by a mean 0.004 eV (0.6% of their mean size), and by at most 0.03."], "outcome": "On the lowest proposed path DFT couldn't converge this step's saddle, so the barrier is only an estimate, which may be too high or too low. The top is no stationary point: DFT relaxed it with its reacting coordinates held where PET-MAD's path was highest, and with springs on any other bond within the adsorbate that was about to part. ", "reaction_energy_eV": {"rev-vdW-DF2": -0.63, "r²SCAN+rVV10": -0.86, "optB88-vdW": -0.59, "RPBE": -0.29, "range": "0.57 eV, 96% of their mean size (0.27 eV without RPBE)", "signs": "agree"}, "in_rev-vdW-DF2": {"apart": {"SiF3CH3*": "no bond to the slab", "CH3*": "C to 1 Si", "SiF3*": "Si to 1 Si"}, "at_the_top": {"bonds_to_the_slab_Å": {"C1–Ni(s)": [2.12], "Si5–Ni(s)": [2.23]}, "own_bonds_Å": {"C1–H2": 1.1, "C1–H3": 1.1, "C1–H4": 1.09, "C1–Si5": 2.21, "Si5–F6": 1.61, "Si5–F7": 1.61, "Si5–F8": 1.65}, "bader_charge_e": -0.22, "bader_charges_e": {"C1": -0.41, "H2": 0.05, "H3": 0.01, "H4": 0.04, "Si5": 2.67, "F6": -0.85, "F7": -0.86, "F8": -0.87}, "work_function_eV": {"clean": 5.01, "with_it": 5.43}, "d_band_centre_of_the_bonded_atoms_when_clean_eV": -1.77, "largest_move_of_a_slab_atom_Å": 0.46, "wavenumbers_cm-1": "17 50 63 67 135 167 213 226 270 311 358 376 430 631 720 757 805 871 1183 1373 1392 2902 2978 3054", "structure_Å": "C1 0.00 0.00 2.11; H2 0.38 -0.51 3.01; H3 0.90 0.24 1.52; H4 -0.51 0.92 2.40; Si5 -1.56 -1.55 2.32; F6 -2.24 -0.58 3.41; F7 -0.63 -2.58 3.13; F8 -2.85 -2.52 2.03; Ni(s) -0.84 -0.81 0.34"}}, "notes": ["SiF3CH3* is taken as it lands from the gas, with no full bond from its Si to the slab. A form with one may be much lower, and may be the one in which it lands on another face.", "In RPBE the reactant lies above the free molecule at this structure, so that method's rates here mean little."], "run_times": ["a search for a fragment's poses with the learned potential PET-MAD (88 atoms): 986 s on 16 vCPUs (Intel Xeon).", "a search for a step's saddles with the learned potential PET-MAD (88 atoms): 2,006 s on 16 vCPUs (AMD EPYC).", "rev-vdW-DF2 search for a saddle and its ends in our DFT code, with the learned potential PET-MAD choosing the steps, 2 runs (88 atoms): 583 to 12,246 s each on 16 vCPUs (AMD EPYC, Intel Xeon).", "rev-vdW-DF2 relaxation of a slab in our DFT code (80 atoms): 40 s on 16 vCPUs (Intel Xeon).", "rev-vdW-DF2 single point on a slab in our DFT code, with a search for lower electronic states, 3 runs (80 to 88 atoms): 38 to 545 s each on 16 vCPUs (AMD EPYC, Intel Xeon).", "r²SCAN+rVV10 single point on a slab in our DFT code, with a search for lower electronic states, 2 runs (80 to 88 atoms): 126 to 477 s each on 16 vCPUs (AMD EPYC, Intel Xeon).", "optB88-vdW single point on a slab in our DFT code, with a search for lower electronic states, 2 runs (80 to 88 atoms): 35 to 75 s each on 16 vCPUs (AMD EPYC).", "RPBE single point on a slab in our DFT code, with a search for lower electronic states, 2 runs (80 to 88 atoms): 28 to 50 s each on 16 vCPUs (AMD EPYC, Intel Xeon).", "searches for saddles and their ends with a learned potential, and not DFT (88 atoms): 29 s on one shared H100.", "rev-vdW-DF2 force constants of an adsorbate by finite differences in our DFT code, 2 runs (88 atoms): 347 to 654 s each on 16 vCPUs (AMD EPYC, Intel Xeon)."]}